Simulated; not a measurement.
{"formula": "LaCoGa", "space_group": "C2/m", "property": "relaxed structure and formation energy", "method": {"name": "r²SCAN", "program": "dft", "known_error": "On magnetic metals in our tests, it missed measured formation enthalpies by 0.08 eV per atom and volumes by 2% on average. Its competing phases and elements may have used one too. Put on one zero, their energies agreed within 0.13 meV per atom in nine of ten, but about one magnetic run in fifty ended in another state."}, "notes": ["A learned potential took the relaxation's first steps, and DFT finished it. No distortion of lower symmetry was looked for, except any that an order of spins or orbitals brings, so the crystal may be unstable against one.", "The hull is built from a list of measured and predicted phases of these elements, in the same method. Most of those were relaxed by a learned potential and then loosely by DFT, which in a few left the potential's cell as it was.", "In our tests the cohesive energies of 22 transition metals missed by 0.4 eV per atom on average, and a compound carries its elements' errors in proportion.", "The states at the Fermi level are averaged over about 0.1 eV.", "The formation energy is relative to double hcp La, ferromagnetic fcc Co (lower in r²SCAN than its usual form) and α-Ga.", "r²SCAN puts the magnetic metals Cr, Fe and Co too low in energy beside many of their compounds, so one that has been made can seem unstable, most of all where that element is among its competing phases. In our tests, the formation energies of CoSb, Co₂P, Zr₂Co, HfCo₂, FeGe, FeSi and Cr₃Si lay about 0.1 to 0.2 eV per atom above measured ones, but those of Pt's alloys with Cr or Fe (CrPt₃, FePt, FePt₃ and Fe₃Pt) lay about as far below."], "caution": "Some of these results are doubtful; see the notes after them.", "structure": {"cell": {"a": 11.251, "b": 4.371, "c": 4.992, "beta": 102.22}, "sites": [["La", "4i", 0.1248, 0, 0.3194], ["Co", "4i", 0.1957, 0, 0.8866], ["Ga", "4i", 0.4038, 0, 0.1722]], "relaxed_in": "r²SCAN", "before_relaxation": {"source": "a calculated one from the Alexandria database", "space_group": "C2/m", "cell": {"a": 11.322, "b": 4.377, "c": 5.032, "beta": 103.03}, "sites": [["La", "4i", 0.1247, 0, 0.3187], ["Co", "4i", 0.1971, 0, 0.878], ["Ga", "4i", 0.4053, 0, 0.1811]]}}, "values": {"formation_energy_eV_per_atom": -0.403, "energy_above_hull_meV_per_atom": 57, "cohesive_energy_eV_per_atom": 4.24, "band_gap_eV": 0.0, "states_at_fermi_level_per_eV_per_atom": 0.59, "unenhanced_sommerfeld_coefficient_mJ_per_K2_per_mol_of_atoms": 1.4, "density_g_per_cm3": 7.41, "volume_Å3_per_atom": 19.99, "magnetic_order": "antiferromagnetic", "kind_of_order_is_decided_in_this_method": false, "net_moment_μB_per_formula_unit": 0.0, "dimensions_of_bonding": 3, "is_polar": false, "nearest_neighbours_Å": {"Co–Ga": 2.44, "La–Co": 2.46}, "neighbours": {"La": "5 Co (1 at 2.46, 1 at 2.77 and 3 at 3.28 to 3.53 Å, the nearest two 145° apart), 7 Ga at 3.25 to 3.42 Å and 4 La (1 at 3.64, 2 at 3.72 and 1 at 3.78 Å)", "Co": "3 Ga (2 at 2.44 and 1 at 2.47 Å), 4 La (1 at 2.46, 1 at 2.77 and 2 at 3.28 Å) and 2 Co at 2.64 Å", "Ga": "3 Co (2 at 2.44 and 1 at 2.47 Å), 1 Ga at 3.04 Å and 7 La at 3.25 to 3.42 Å"}, "lowest_mixture_of_other_formulas": [{"formula": "LaGa", "space_group": "Cmcm", "share_of_atoms": 0.667, "formation_energy_eV_per_atom": -0.69, "structure_is_from": "the Materials Project"}, {"formula": "Co", "share_of_atoms": 0.333}], "energy_above_that_mixture_meV_per_atom": 57}, "notes_on_the_results": {"notes": ["Learned potentials relaxed some other structures of this formula and put them higher, and DFT didn't calculate them, so one may still be lower. The nearest are in space groups P2_1/c and Pnma, and are estimated to lie about 15 and 115 meV per atom higher.", "The relaxed crystal is itself among the listed phases, one built by analogy with a form of CeCoGa.", "The magnetic order is undecided, since the lowest states are too close to rank with confidence. DFT often gives a metal weak moments that the real one lacks, so this one's may not be real."]}, "run_times": {"relaxation_and_ground_state": ["The learned potential PET-OMat, first guess at the structure, which DFT may not use (6 atoms): 13 s on 4 vCPUs (AMD EPYC).", "r²SCAN single point, 8 runs (6 atoms): from 10 s (336 k-points, light settings) to 42 s (800 k-points) on 4 vCPUs (AMD EPYC), summing to 3.4 min.", "r²SCAN single point, 11 runs (12 atoms, spin-polarised): from 11 s (160 k-points, light settings) to 28 s (400 k-points) on 16 vCPUs, summing to 3.4 min.", "r²SCAN relaxation (6 atoms, 360 k-points, 10 steps): 22 s on 16 vCPUs (AMD EPYC).", "r²SCAN single point with band energies (12 atoms, 400 k-points, bands at 270 k-points, spin-polarised): 72 s on 16 vCPUs (AMD EPYC).", "Together these used 94 vCPU-minutes."]}}